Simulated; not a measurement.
{"formula": "C10H10Ag3N3O12S2", "space_group": "Pc", "property": "refractive index and optical absorption", "method": {"name": "r²SCAN+rVV10 by independent particles, moved to HSE06's gap, without excitons, local fields, phonons or spin–orbit coupling", "program": "dft", "known_error": "In our tests on 54 crystals with direct gaps over 1.2 eV, it missed the refractive index measured below the gap by 3% on average, while Abbe numbers were about a quarter too high, and absorption near the edge was often only half the measured."}, "notes": ["Local fields, which are strong in a molecule or a molecular ion, would lower the index most along its bonds, and can halve the birefringence, though they hardly changed a carbonate's.", "The onsets share the error of HSE06's gap. In our tests on 80 compounds of Cu or Ag, HSE06 missed the measured gap by 0.35 eV on average, and was usually too narrow.", "Coordinates of k are in the reciprocal axes of the conventional cell.", "The remaining notes are on the crystal's structure and ground state.", "r²SCAN+rVV10 puts Cu's and Ag's filled d levels too high, so such a compound's gap is typically 0.6 to 1.1 eV too narrow, and can close."], "caution": "The crystal's structure or ground state is in some doubt; see the notes after the results.", "structure": {"cell": {"a": 11.554, "b": 5.245, "c": 16.638, "beta": 123.29}, "sites": [["Ag", "2a", 0, 0.0851, 0], ["Ag", "2a", 0.1508, 0.2443, 0.4206], ["Ag", "2a", 0.2688, 0.2246, 0.8468], ["C", "2a", 0.4507, -0.0096, 0.724], ["C", "2a", 0.4727, 0.2168, 0.1843], ["C", "2a", 0.5771, 0.216, 0.5231], ["C", "2a", 0.5917, 0.4296, 0.4766], ["C", "2a", 0.6006, 0.3474, 0.2376], ["C", "2a", 0.6781, 0.0508, 0.369], ["C", "2a", 0.6819, 0.1482, 0.6137], ["C", "2a", 0.7014, 0.2662, 0.3275], ["C", "2a", 0.8051, 0.2924, 0.663], ["C", "2a", 0.8176, 0.4999, 0.1186], ["O", "2a", 0.0179, 0.3709, 0.526], ["O", "2a", 0.0513, 0.3917, 0.8079], ["O", "2a", 0.1081, 0.3543, 0.1416], ["O", "2a", 0.1625, 0.2426, 0.6726], ["O", "2a", 0.2319, 0.1281, 0.0306], ["O", "2a", 0.2738, 0.2222, 0.328], ["O", "2a", 0.3107, 0.429, 0.5697], ["O", "2a", 0.4166, 0.2807, 0.0137], ["O", "2a", 0.5018, 0.4987, 0.8917], ["O", "2a", 0.7636, 0.0347, 0.9519], ["O", "2a", 0.8769, 0.2506, 0.8385], ["O", "2a", 0.9735, 0.0516, 0.2786], ["N", "2a", 0.0969, 0.4176, 0.6139], ["N", "2a", 0.5511, 0.0669, 0.8133], ["N", "2a", 0.7138, 0.4386, 0.0286], ["H", "2a", 0.2088, 0.2697, 0.2603], ["H", "2a", 0.3609, 0.3133, 0.3483], ["H", "2a", 0.3561, 0.101, 0.687], ["H", "2a", 0.4819, 0.1079, 0.4855], ["H", "2a", 0.5338, 0.2264, 0.842], ["H", "2a", 0.6188, 0.5121, 0.2065], ["H", "2a", 0.6703, -0.0161, 0.6483], ["H", "2a", 0.7272, 0.2812, -0.0041], ["H", "2a", 0.7999, 0.3636, 0.3693], ["H", "2a", 0.9075, 0.3765, 0.1527], ["S", "2a", 0.3475, 0.306, 0.0656], ["S", "2a", 0.937, 0.2147, 0.7816]], "relaxed_in": "r²SCAN+rVV10", "starting_structure": "a measured one from the Crystallography Open Database"}, "values": {"refractive_index_at_long_wavelengths": 1.79, "electronic_permittivity": 3.19, "refractive_index_at_589_nm": 1.83, "refractive_index_at_589_nm_by_polarisation": {"at 18° from a": 1.69, "along b": 1.8, "at 52° from c": 1.98}, "birefringence_at_long_wavelengths": 0.255, "birefringence_at_589_nm": 0.29, "abbe_number": 26, "onset_of_direct_absorption_at_1_per_μm_eV": 4.08, "onset_above_band_gap_eV": 0.14, "onset_of_direct_absorption_at_10_per_μm_eV": 4.7, "direct_absorption_at_589_nm_per_μm": 0, "efficiency_of_an_ideal_solar_cell_0.5_μm_thick_by_direct_absorption_percent": 0.0}, "ground_state": {"method": "r²SCAN+rVV10", "program": "dft", "energy_above_hull_meV_per_atom": 316, "magnetic_order": "none"}, "notes_on_the_results": {"notes": ["Every transition is moved up by 1.19 eV, which makes the least direct gap 4.04 eV, as in HSE06. The band gap in HSE06 is 3.94 eV, and without phonons nothing is absorbed between the two.", "The transition across r²SCAN+rVV10's least direct gap, at the zone-boundary point k = (0.5, 0, 0), is forbidden or nearly so: its Kane energy 2|p|²/m is under 0.01 eV. The first transition at that point whose mean Kane energy is 1 eV or more lies 1.30 eV higher.", "The polarisations' onsets lie close together: their spread, from where one reaches 1 per μm to where all do, is 0.06 eV.", "Up to 11 eV, the mean ε₂, smoothed by 0.1 eV, has 5 peaks, of which the lowest in energy and the most prominent are 2.5 at 5.2 eV, 2.9 at 5.8 eV, 2.3 at 7.0 eV and 2.0 at 8.4 eV.", "The remaining notes are on the crystal's structure and ground state.", "Its volume ends 5% smaller than in the measured structure from which it began."]}, "run_times": {"this_property": ["HSE06 single point with band energies (80 atoms, 12 k-points, bands at 6 k-points): 67 s on 32 vCPUs (AMD EPYC).", "r²SCAN+rVV10 single point with independent-particle optics (80 atoms, 24 k-points, 12-point k-mesh for the optics, 405 bands, k·p interpolation between the k-points): 76 s on 16 vCPUs (AMD EPYC).", "r²SCAN+rVV10 single point with independent-particle optics (80 atoms, 24 k-points, 1 k-point for the optics, 114 empty bands): 94 s on 16 vCPUs (AMD EPYC).", "Together these used 81 vCPU-minutes."]}}